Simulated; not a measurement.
{"formula": "PtAsP", "space_group": "P2_1/c", "property": "relaxed structure and formation energy", "method": {"name": "r²SCAN", "program": "dft", "known_error": "On compounds other than oxides and halides in our tests, it missed measured formation enthalpies by 0.06 eV per atom and volumes by 1.6% on average. Its competing phases and elements may have used any of our builds. Put on one zero, their energies agreed within 0.13 meV per atom in nine of ten, but about one magnetic run in fifty ended in another state."}, "notes": ["A learned potential took the relaxation's first steps, and DFT finished it. No distortion of lower symmetry was looked for, except any that an order of spins or orbitals brings, so the crystal may be unstable against one.", "The values with spin–orbit coupling rest on a further run, with no atom moved. All the others leave it out.", "The hull is built from a list of measured and predicted phases of these elements, in the same method. Most of those were relaxed by a learned potential and then loosely by DFT, which in a few left the potential's cell as it was.", "In our tests the cohesive energies of 22 transition metals missed by 0.4 eV per atom on average, and a compound carries its elements' errors in proportion.", "The states at the Fermi level are averaged over about 0.1 eV.", "The formation energy is relative to fcc Pt, black As (not its usual form) and black P (measured enthalpies usually start from red P or else from white P, which lies higher)."], "structure": {"cell": {"a": 6.023, "b": 5.875, "c": 6.016, "beta": 102.17}, "sites": [["Pt", "4e", 0.2387, 0.0096, 0.246], ["As", "4e", 0.3464, 0.6176, 0.154], ["P", "4e", 0.1471, 0.1172, 0.8526]], "relaxed_in": "r²SCAN", "before_relaxation": {"source": "a calculated one from the Alexandria database", "space_group": "P2_1/c", "cell": {"a": 6.06, "b": 5.914, "c": 6.052, "beta": 101.55}, "sites": [["Pt", "4e", 0.2381, 0.0102, 0.2458], ["As", "4e", 0.3472, 0.6177, 0.1532], ["P", "4e", 0.1459, 0.1176, 0.8537]]}}, "values": {"formation_energy_eV_per_atom": -0.64, "energy_above_hull_meV_per_atom": 54, "cohesive_energy_eV_per_atom": 4.62, "band_gap_eV": 0.0, "states_at_fermi_level_per_eV_per_atom": 0.04, "unenhanced_sommerfeld_coefficient_mJ_per_K2_per_mol_of_atoms": 0.09, "density_g_per_cm3": 9.61, "volume_Å3_per_atom": 17.34, "magnetic_order": "none", "formation_energy_with_spin_orbit_eV_per_atom": -0.638, "band_gap_with_spin_orbit_eV": 0.0, "states_at_fermi_level_with_spin_orbit_per_eV_per_atom": 0.03, "dimensions_of_bonding": 3, "is_polar": false, "nearest_neighbours_Å": {"As–P": 2.32, "Pt–P": 2.38}, "neighbours": {"Pt": "3 P (1 at 2.38, 1 at 2.39 and 1 at 2.40 Å) and 3 As (1 at 2.49, 1 at 2.52 and 1 at 2.53 Å) [PtP₃As₃ octahedron, angles 79 to 101°]", "As": "1 P at 2.32 Å and 3 Pt (1 at 2.49, 1 at 2.52 and 1 at 2.53 Å)", "P": "1 As at 2.32 Å and 3 Pt (1 at 2.38, 1 at 2.39 and 1 at 2.40 Å)"}, "shortest_distances_of_other_pairs_Å": {"Pt–Pt": 3.67}, "lowest_mixture_of_other_formulas": [{"formula": "PtAs2", "space_group": "Pa-3", "share_of_atoms": 0.5, "formation_energy_eV_per_atom": -0.592, "structure_is_from": "the Materials Project"}, {"formula": "PtP2", "space_group": "Pa-3", "share_of_atoms": 0.5, "formation_energy_eV_per_atom": -0.794, "structure_is_from": "the Materials Project"}], "energy_above_that_mixture_meV_per_atom": 54}, "notes_on_the_results": {"notes": ["Through its 3 P, Pt shares an edge with 1 Pt, and corners with 4 Pt (Pt–P–Pt 119°). That count leaves out As.", "Another structure of this formula, one from the Materials Project in space group P2_13, lies 36 meV per atom below the crystal. That structure has a formation energy of −0.676 eV per atom and 16.8 Å³ per atom, and is listed with 12 atoms in its primitive cell. On its own mesh of k-points, that structure's gap is 0.8 eV in r²SCAN (a full calculation, which looks between those k-points, may find it up to 1 eV narrower, or closed).", "No lower state came from starting with parallel spins.", "It has no gap, as the valence and conduction bands overlap, by at least 0.24 eV.", "With spin–orbit coupling it has no gap, as the valence and conduction bands overlap by at least 0.20 eV. Without it there is none, as they overlap by at least 0.24 eV. The two overlaps come from different k-points, so a change in them needn't all be the coupling's."]}, "run_times": {"relaxation_and_ground_state": ["The learned potential PET-MAD, first guess at the structure, which DFT may not use (12 atoms): 15 s on 4 vCPUs (AMD EPYC).", "r²SCAN single point, 2 runs (12 atoms): 17 s (150 k-points, light settings) and 18 s (40 k-points, spin-polarised) on 4 vCPUs (AMD EPYC).", "r²SCAN single point, 3 runs (12 atoms): from 9 s (150 k-points, spin-polarised, light settings) to 15 s (448 k-points) on 16 vCPUs (AMD EPYC), summing to 33 s.", "r²SCAN relaxation, 2 runs (12 atoms): 15 s (180 k-points, 5 steps) and 16 s (90 k-points, 7 steps) on 16 vCPUs (AMD EPYC).", "r²SCAN single point with band energies, 3 runs (12 atoms, 224 k-points): from 9 s (bands at 26 k-points) to 19 s (bands at 323 k-points) on 16 vCPUs (AMD EPYC), summing to 46 s.", "r²SCAN single point with density of states (12 atoms, 90 k-points, 720-point k-mesh for the density of states): 11 s on 16 vCPUs (AMD EPYC).", "r²SCAN+SOC single point with density of states (12 atoms, 90 k-points, 720-point k-mesh for the density of states): 39 s on 16 vCPUs (AMD EPYC).", "r²SCAN+SOC single point with band energies (12 atoms, 90 k-points, bands at 16 k-points): 18 s on 16 vCPUs (AMD EPYC).", "Together these used 51 vCPU-minutes."]}}